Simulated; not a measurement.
{"formula": "AgScSnS4", "space_group": "Imma", "property": "band gap under pressure", "method": {"name": "r²SCAN, from cells of slightly less and more volume with the shape and atoms relaxed, at 0 K", "program": "dft", "known_error": "In our tests of r²SCAN on nine mostly stiff crystals without moments, the gap's dE/d ln V was on average 1.0 eV from the measured one and its dE/dP 7 meV per GPa, though a soft crystal's error per GPa can be many times that."}, "notes": ["The slopes leave out spin–orbit coupling, which can change them.", "The remaining notes are on the crystal's structure and ground state.", "r²SCAN puts Cu's and Ag's filled d levels too high, so such a compound's gap is typically 0.6 to 1.1 eV too narrow, and can close."], "values": {"gap_slope_with_pressure_meV_per_GPa": 17.0, "gap_slope_with_log_volume_eV": -1.21, "least_direct_gap_slope_with_log_volume_eV": -1.35, "hydrostatic_bulk_modulus_GPa": 71.3}, "structure": {"cell": {"a": 7.577, "b": 7.634, "c": 10.777}, "sites": [["Ag", "4e", 0, 0.25, 0.6343], ["Sc", "4c", 0.25, 0.25, 0.25], ["Sn", "4a", 0, 0, 0], ["S", "8h", 0, 0.0203, 0.2373], ["S", "8i", 0.2323, 0.25, 0.0065]], "relaxed_in": "r²SCAN", "starting_structure": "a calculated one from the Alexandria database"}, "ground_state": {"method": "r²SCAN", "program": "dft", "energy_above_hull_meV_per_atom": 0, "band_gap_eV": 0.37, "band_gap_with_spin_orbit_eV": 0.37, "magnetic_order": "none"}, "notes_on_the_results": {"notes": ["With 1% less and more volume (steps of 0.01 in ln V), and the shape and atoms relaxed, the pressure changes by +0.73 and −0.70 GPa, which is a bulk modulus of 71.3 GPa. Each 1% of volume changes a by 0.38%, b by 0.30% and c by 0.32%.", "The r²SCAN gap changes by +12 meV when squeezed and by −12 meV when stretched, so dE/d ln V is −1.21 eV and dE/dP is 17.0 meV per GPa.", "The least direct gap changes by +13 meV when squeezed and by −13 meV when stretched, so its dE/d ln V is −1.35 eV and its dE/dP is 18.9 meV per GPa."]}, "run_times": {"this_property": ["r²SCAN relaxation in a fixed cell, 6 runs (14 atoms, 5×5×5 k-mesh): from 9 s (1 step) to 17 s (5 steps) on 16 vCPUs (AMD EPYC), summing to 77 s.", "r²SCAN single point with band energies (14 atoms, 72 k-points, bands at 38 k-points): 21 s on 4 vCPUs (AMD EPYC).", "r²SCAN single point with band energies, 2 runs (14 atoms, 72 k-points, bands at 38 k-points): 8 to 10 s each on 16 vCPUs (AMD EPYC).", "Together these used 27 vCPU-minutes."]}}